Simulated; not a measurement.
{"formula": "MgNi2O4", "space_group": "Cmcm", "property": "magnetic ground state among collinear orders", "method": {"name": "r²SCAN+U (U = 2.4 eV on Ni)", "program": "dft", "known_error": "On oxides and halides with a U in our tests, it told rightly whether a magnet has a net moment or is an antiferromagnet in 158 of 184, missed measured ordered moments by 0.3 μB on average, and gave an order to 10 of 11 that really have none. Its competing phases and elements may have used any of our builds. Put on one zero, their energies agreed within 0.13 meV per atom in nine of ten, but about one magnetic run in fifty ended in another state."}, "notes": ["The moments are spins alone, and a site's is that within a sphere whose radius is about 0.4 of its atom's shortest bond.", "A label such as O1 counts that element's sites, in the structure's order.", "The polarisation is averaged over about 0.1 eV."], "caution": "Some of these results are doubtful; see the notes after them.", "values": {"magnetic_order": "ferromagnetic", "kind_of_order_is_decided_in_this_method": true, "net_moment_μB_per_formula_unit": 2.0, "magnetisation_T": 0.37, "site_moments_μB": {"Ni": 1.13, "O1": -0.14, "O2": -0.13, "O3": -0.05}, "spin_polarisation_at_fermi_level_percent": 100, "whole_band_gap_of_the_insulating_spin_eV": 2.38, "list_of_orders": [{"order": "parallel spins", "energy_meV_per_magnetic_atom": 0}, {"order": "spins opposed in all of the Ni–Ni pairs at 2.85 Å, half at 2.90 Å, none at 3.34 Å and none at 4.04 Å", "energy_meV_per_magnetic_atom": 11.4}, {"order": "spins opposed in none of the Ni–Ni pairs at 2.85 Å, all at 2.90 Å, none at 3.34 Å and none at 4.04 Å", "energy_meV_per_magnetic_atom": 26}, {"order": "spins opposed in none of the Ni–Ni pairs at 2.85 Å, all at 2.90 Å, all at 3.34 Å and none at 4.04 Å", "energy_meV_per_magnetic_atom": 27}, {"order": "spins opposed in all of the Ni–Ni pairs at 2.85 Å, all at 2.90 Å, none at 3.34 Å and all at 4.04 Å", "energy_meV_per_magnetic_atom": 58}]}, "structure": {"cell": {"a": 2.868, "b": 9.389, "c": 9.281}, "sites": [["Mg", "4c", 0, 0.1077, 0.25], ["Ni", "8f", 0, 0.3651, 0.07], ["O", "4a", 0, 0, 0], ["O", "4c", 0, 0.4563, 0.25], ["O", "8f", 0, 0.2756, 0.6131]], "relaxed_in": "r²SCAN+U (U = 2.4 eV on Ni)", "starting_structure": "a calculated one from the Materials Project"}, "ground_state": {"method": "r²SCAN+U", "program": "dft", "energy_above_hull_meV_per_atom": 83}, "notes_on_the_results": {"notes": ["By their coarse meshes of k-points, the list's energies can be several meV off.", "Another structure of this formula, one from our own calculations in space group Imma, lies 80 meV per atom below the crystal.", "The pairs that O bridges at over 140° are Ni–O–Ni at 4.04 Å (180°).", "This is the lowest state found from 15 collinear starts. The list's distances and energies, per Ni, are from rougher runs with fewer k-points, on the structure relaxed from parallel spins. The list leaves out further states, from +28 up.", "The electrons with a U may settle in several states, and this is the lowest that a search found in this cell.", "It is a half-metal, with its gap in the minority spin.", "The crystal comes out as a metal with its U, which suits insulators: a U favours moments, and an order of charges or orbitals that would open a gap can be missed."]}}